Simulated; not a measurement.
{"formula": "TlCuSe", "space_group": "P4/nmm", "property": "surface energy and work function", "of": {"face": "(1 0 0)", "termination": "half a plane of TlCuSe, with TlCuSe at 2.00 Å beneath it as cut"}, "method": {"name": "r²SCAN+rVV10 on a slab", "program": "dft", "known_error": "In our r²SCAN tests, work functions were 0.2 eV too low on average and up to 0.7 (37 faces of 16 crystals), and five elements' mean surface energies within 21% of measurement; compounds' are untested."}, "notes": ["The surface stress is rough: in our test on one face of a metal, it went from 0.8 to 1.9 N/m with the mesh and the thickness.", "Layers, chains or molecules can stay where the learned potential left them, with forces under the limit, so the outer atoms' moves are unsure.", "The cut leaves half of one plane on each side, and a face that ends in a whole plane can have very different values.", "The cut breaks 12.0 Tl–Se (3.16 Å), 6.0 Cu–Cu (2.83 Å), 6.0 Cu–Se (2.50 Å) and 6.0 Tl–Cu (3.52 Å) bonds per nm², for the two new faces together.", "The slab is bare and stoichiometric. A learned potential (PET-OMat) chose its cut and starting positions, from which r²SCAN+rVV10 relaxed it. A reconstruction may have been missed, and no other thickness was tried.", "The values leave out spin–orbit coupling.", "The remaining notes are on the crystal's structure and ground state.", "r²SCAN+rVV10 puts Cu's and Ag's filled d levels too high, so such a compound's gap is typically 0.6 to 1.1 eV too narrow, and can close."], "caution": "Some of these results are doubtful; see the notes after them.", "structure": {"origin_choice": 2, "cell": {"a": 4.008, "c": 8.336}, "sites": [["Tl", "2c", 0.25, 0.25, 0.3475], ["Cu", "2a", 0.75, 0.25, 0], ["Se", "2c", 0.25, 0.25, 0.8201]], "relaxed_in": "r²SCAN+rVV10", "starting_structure": "a calculated one from the Open Quantum Materials Database", "slab": {"atoms": 48, "thickness_A": 16.0, "surface_cell": {"a": 4.01, "b": 16.67, "gamma": 90.0}}}, "values": {"surface_energy_J_per_m2": 0.35, "work_function_eV": null, "tensile_surface_stress_averaged_over_directions_N_per_m": 0.1, "outer_atoms_move_out_from_slab_middle_A": {"Cu": -0.72, "Se": 0.05, "Tl": 0.49}}, "ground_state": {"method": "r²SCAN+rVV10", "program": "dft", "energy_above_hull_meV_per_atom": 26, "magnetic_order": "none"}, "notes_on_the_results": {"notes": ["The crystal has next to no gap, but the slab has one of 0.63 eV, and its Fermi level is taken at the middle of that. So its levels are unreliable, and aren't given as values.", "Relaxing moves Tl atoms by up to 1.3 Å, so the values are of a face that has rearranged, and may no longer end as it was cut.", "Another cut of this face gives 0.34 J/m².", "The remaining notes are on the crystal's structure and ground state.", "Another structure of this formula, one built by analogy with a form of TlAgSe, in space group Pnma, lies 11 meV per atom below the crystal.", "Spin–orbit coupling takes the ground state's density of states at the Fermi level from 0.00 to 0.03 per eV per atom."]}, "run_times": {"this_property": ["The learned potential PET-OMat, first guess at the structure, which DFT may not use (6 atoms): 8 s on 4 vCPUs (AMD EPYC).", "The learned potential PET-OMat, screening and relaxations of candidate slabs, 3 runs (at most 128 atoms): from 60 s (1 face) to 4.3 min (12 faces) on 16 vCPUs, summing to 6.8 min.", "r²SCAN+rVV10 relaxation in a fixed cell, 4 runs (cell with vacuum): from 11 s (12 atoms, 81 k-points, 5 steps) to 3.6 min (48 atoms, 27 k-points, 7 steps) on 16 vCPUs (AMD EPYC), summing to 5.0 min.", "r²SCAN+rVV10 single point, 5 runs: from 13 s (12 atoms, 196 k-points, cell with vacuum) to 2.2 min (48 atoms, 56 k-points, cell with vacuum) on 16 vCPUs (AMD EPYC), summing to 4.0 min.", "r²SCAN+rVV10 single point, 3 runs (6 atoms): from 12 s (1,568 k-points) to 30 s (1,512 k-points) on 4 vCPUs (AMD EPYC), summing to 62 s.", "r²SCAN+rVV10 single point with band energies, 4 runs (cell with vacuum): from 13 s (12 atoms, 196 k-points, bands at 23 k-points) to 3.1 min (48 atoms, 56 k-points, bands at 21 k-points) on 16 vCPUs, summing to 5.0 min.", "Together these used 5.6 vCPU-hours.", "These runs were for 4 cuts of its faces together."]}}